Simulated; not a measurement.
{"fragment": "H", "formula": "H", "covered_by": "B*, 24 in the cell, or 23.6 a nm²", "face": "Ru(0001)", "about": "Part of a network of reactions for the thermal atomic layer deposition of Ru on itself. The slab was cut from the crystal at rev-vdW-DF2's lattice (a = 2.711, c = 4.276 Å), and is 6.4 Å thick, with its lowest 50% of atoms held. In rev-vdW-DF2's tests of this slab with Cl, CO and an adatom, a finer k-mesh than the energies' moved an energy of adsorption by up to 0.01 eV (0.5%), a wider cell (where the site was the same) by 0.01 eV (0.6%), and more held layers by 0.07 eV (3.3%), where the percentages are of those energies' mean size.", "method": "Plane-wave PAW DFT in our DFT code. rev-vdW-DF2 made the structures and vibrations, from starts that learned potentials proposed, and r²SCAN+rVV10, optB88-vdW and RPBE are single points on those structures. optB88-vdW is close kin to rev-vdW-DF2, so their agreement shows little. RPBE has no dispersion, so it binds large fragments too weakly, to the slab and to each other. A star marks what is adsorbed. Energies are electronic, with no zero-point energy unless they say so. PET-MAD ran with D3 dispersion. The slab is Ru64, with its lowest 32 atoms held, in a cell of 1.02 nm² by 22.5 Å, with a dipole correction. Its k-mesh is 2×2 shifted for structures and 3×3 shifted for energies, which are extrapolated from a Gaussian smearing of 0.2 eV. Each energy had a search for lower electronic states. rev-vdW-DF2's also tested for a magnet, and the other methods have spin only where it found one. In a bond or a structure the slab's atoms are marked (s) and the layer's (l), and z is from the slab's highest atom under the layer alone. Atoms count as bonded within 1.22 times the sum of their covalent radii plus 0.1 Å, and hollows of different stacking aren't told apart. Wavenumbers are with the slab held still, so by the reduced mass the stretch of a bond to one of its atoms is too low, by up to about half where that atom is much the lighter. The layer is held still too, so the stretch of a heavy atom's bond to one of its light atoms can be several times too low. The layer serves as the surface. Its atoms stay near their places in the lowest arrangement found in which all touch the slab, and none of the slab's moves by over about 1.8 Å. Each energy is taken against that layer alone. Whatever the equation names is added to the whole layer. Whether such a layer would form, or last at a process's temperature, isn't tested here.", "the_layer_alone_in_rev-vdW-DF2": {"copies_by_their_bonds": {"B to 3 Ru": 14, "B to 2 Ru": 7, "B to 1 Ru": 3}, "contacts_of_bonding_length_between_copies": {"B–B": 40}}, "known_errors": ["Against 9 binding energies of H, O and small molecules on Ru, Rh and Ir, derived from measurements, the mean absolute error was 0.33 eV (29% of the mean size) in rev-vdW-DF2, 0.49 (43%) in r²SCAN+rVV10, 0.33 (29%) in optB88-vdW and 0.29 (25%) in RPBE. In rev-vdW-DF2, all of them were too strong. RPBE's error is mostly that of NH₃ and two alkanes, which it binds too weakly or not at all. In rev-vdW-DF2, 7 differences between them of over 0.2 eV (0.61 on average) were 25% off, and 100% had the right sign. So rev-vdW-DF2 missed our pass mark (0.2 eV and 25%, with differences under 50% off and 85% right in sign). Trends between faces are barely tested. No measured case had a halogen, a precursor or a large ligand, or was on Mo or a compound.", "That check is of clean faces. Among spectators only two values were checked, water's binding among O on Ru and CO's barrier to burning among O on Rh (with 0.44 of a layer, against the measured 0.5), and the mean absolute error was 0.18 eV (20% of the mean size) in rev-vdW-DF2, 0.33 (37%) in r²SCAN+rVV10, 0.18 (21%) in optB88-vdW and 0.27 (30%) in RPBE. These are too few for a pass.", "A lower arrangement may exist. A fragment that is no step's reactant has seldom had such a start.", "Of 161 random states and tops on covered faces, a search twice as long from another seed found one lower by over 0.1 eV for 29 (18%), by 1.12 eV at most, and only a higher one for 25. It found one for 1 of the 2 that had none.", "In 14 random cases with no spin in the narrower cells, VASP's r²SCAN+rVV10 gave the saddles' heights over their two ends within 0.008 eV of this program's on average (1.0% of their mean size), and 0.04 eV at worst."], "search": "The learned potential PET-MAD relaxed 32 starts. Another learned potential relaxed the lowest again, with more starts. DFT relaxed 3 of the proposed structures.", "reaction": "0.5 H2(g) → H*", "its_energy_eV": {"covered": {"rev-vdW-DF2": -0.61, "r²SCAN+rVV10": -0.7, "optB88-vdW": -0.56, "RPBE": -0.48, "range": "0.22 eV, 37% of their mean size (0.14 eV without RPBE)", "signs": "agree"}, "clean": {"rev-vdW-DF2": -0.62, "r²SCAN+rVV10": -0.73, "optB88-vdW": -0.56, "RPBE": -0.47}}, "rise_from_the_clean_face_eV": {"rev-vdW-DF2": 0.01, "r²SCAN+rVV10": 0.02, "optB88-vdW": 0.0, "RPBE": -0.01, "range": "0.03 eV, of values near zero (0.02 eV without RPBE)", "signs": "too near zero to tell"}, "in_rev-vdW-DF2": {"bonded": "H to 2 B", "bonded_on_the_clean_face": "H to 3 Ru", "bonds_to_the_slab_Å": {"H1–B(l)": [1.35, 1.36]}, "bader_charge_e": -0.62, "work_function_eV": {"the_layer_alone": 5.31, "with_it": 5.14}, "wavenumbers_cm-1": "741 1365 1806", "structure_Å": "H1 0.00 0.00 2.41; B(l) 0.90 0.57 1.57; B(l) -0.26 -0.88 1.42"}, "run_times": ["a search for a fragment's layers with the learned potential PET-MAD (88 atoms): 1,464 s on 16 vCPUs (AMD EPYC).", "anneals by molecular dynamics, and relaxations with a learned potential, and not DFT (88 atoms): 87 s on one shared H100.", "relaxations with a learned potential, and not DFT, 2 runs (88 to 89 atoms): 2 to 4 s each on one shared H100.", "rev-vdW-DF2 relaxation of a slab in our DFT code, 7 runs (88 to 89 atoms): 61 to 221 s each on 16 vCPUs (AMD EPYC, Intel Xeon).", "rev-vdW-DF2 single point on a slab in our DFT code, with a search for lower electronic states, 4 runs (88 to 89 atoms): 29 to 838 s each on 16 vCPUs (AMD EPYC, Intel Xeon).", "a search for a fragment's poses with the learned potential PET-MAD (89 atoms): 110 s on 16 vCPUs (Intel Xeon).", "r²SCAN+rVV10 single point on a slab in our DFT code, with a search for lower electronic states, 2 runs (88 to 89 atoms): 116 to 321 s each on 16 vCPUs (AMD EPYC, Intel Xeon).", "optB88-vdW single point on a slab in our DFT code, with a search for lower electronic states, 2 runs (88 to 89 atoms): 57 to 67 s each on 16 vCPUs (AMD EPYC).", "RPBE single point on a slab in our DFT code, with a search for lower electronic states, 2 runs (88 to 89 atoms): 31 to 62 s each on 16 vCPUs (AMD EPYC, Intel Xeon).", "rev-vdW-DF2 force constants of an adsorbate by finite differences in our DFT code (89 atoms): 180 s on 16 vCPUs (Intel Xeon)."]}